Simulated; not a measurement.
{"series": "Permittivity and gap: rutile TiO₂ with 2 Y for Ti and 1 O vacancy in 8 formula units, in the lowest arrangement found, as a (hkl) film at +2% biaxial strain", "what_changes": "the film's plane", "about": "These values are gathered from the members' own records, and the series may have further members that aren't given here. A pair of members is compared in the methods that have both. The methods disagree on it if two put it in opposite orders, each by more than any stated margin, and it's otherwise too close to tell if one is within that margin. Signs are counted likewise. A percentage is null where the mean size is within the margin. Agreement between methods doesn't show that they're right.", "quantities": [{"quantity": "1000 over the static permittivity normal to the film", "methods_and_checks": ["DFT in VASP at 0 K, in small ordered cells, from structures that the learned potential PET-MAD proposed. Each functional has its own relaxations. A ferroelectric cell's permittivity is that of one frozen domain. So a dopant or strain that makes it more polar can lower it here, and yet raise it at room temperature, by bringing the Curie point nearer. No such permittivity has a check against measurements. Of the checks against measurements that bear on such cells, r²SCAN+rVV10 passed 1 and missed 4, as the members' records say. It missed the check of changes with doping and alloying. A doped cell is one arrangement in one shape of cell, either of which can decide the sign of a change. Undoped rutile TiO₂ is much too soft here. Its permittivity in r²SCAN+rVV10 is about 270 along a and 440 along c, against a measured 90 and 167 at room temperature, and 115 and 251 at 4 K (Samara and Peercy). So it probably turns polar too readily with strain or dopants. In PBEsol even the stress-free crystal distorts, by its vibration at (½, ½, ¼), which the real one doesn't."], "members": [{"member": "(001)", "note": "As the cell repeats, its added Y atoms form endless sheets of sites under 4.7 Å apart. By formal charges, its ions' shifts give a polarisation in µC/cm² of 8.5 in r²SCAN+rVV10, 7.8 in PBEsol and 7.7 in the LDA.", "r²SCAN+rVV10": 25.4, "PBEsol": 25.1, "LDA": 28.1}, {"member": "(110)", "note": "As the cell repeats, its added Y atoms form endless sheets of sites under 4.7 Å apart. By formal charges, its ions' shifts give a polarisation in µC/cm² of 10 in r²SCAN+rVV10, 9.9 in PBEsol and 8.8 in the LDA. Its own record lists a doubt.", "r²SCAN+rVV10": 72.0, "PBEsol": 70.0, "LDA": 68.9}], "agreement": {"margin": 0.6, "all methods": {"on_each_member's_sign": {"agree": 2, "disagree": 0}, "on_each_pair's_order": {"agree": 1, "disagree": 0}}, "PBEsol against r²SCAN+rVV10": {"on_each_member's_sign": {"agree": 2, "disagree": 0}, "on_each_pair's_order": {"agree": 1, "disagree": 0}, "mean_difference": -1.15, "mean_absolute_difference_as_percent_of_the_mean_size": 2.4, "mean_absolute_difference_in_changes_between_members_as_percent_of_their_mean_size": 3.6}, "LDA against r²SCAN+rVV10": {"on_each_member's_sign": {"agree": 2, "disagree": 0}, "on_each_pair's_order": {"agree": 1, "disagree": 0}, "mean_difference": -0.2, "mean_absolute_difference_as_percent_of_the_mean_size": 6.0, "mean_absolute_difference_in_changes_between_members_as_percent_of_their_mean_size": 12.4}}}, {"quantity": "1000 over the mean static permittivity", "methods_and_checks": ["DFT in VASP at 0 K, in small ordered cells, from structures that the learned potential PET-MAD proposed. Each functional has its own relaxations. A ferroelectric cell's permittivity is that of one frozen domain. So a dopant or strain that makes it more polar can lower it here, and yet raise it at room temperature, by bringing the Curie point nearer. No such permittivity has a check against measurements. Of the checks against measurements that bear on such cells, r²SCAN+rVV10 passed 1 and missed 4, as the members' records say. It missed the check of changes with doping and alloying. A doped cell is one arrangement in one shape of cell, either of which can decide the sign of a change. Undoped rutile TiO₂ is much too soft here. Its permittivity in r²SCAN+rVV10 is about 270 along a and 440 along c, against a measured 90 and 167 at room temperature, and 115 and 251 at 4 K (Samara and Peercy). So it probably turns polar too readily with strain or dopants. In PBEsol even the stress-free crystal distorts, by its vibration at (½, ½, ¼), which the real one doesn't."], "members": [{"member": "(001)", "note": "As the cell repeats, its added Y atoms form endless sheets of sites under 4.7 Å apart. By formal charges, its ions' shifts give a polarisation in µC/cm² of 8.5 in r²SCAN+rVV10, 7.8 in PBEsol and 7.7 in the LDA.", "r²SCAN+rVV10": 27.0, "PBEsol": 25.7, "LDA": 29.4}, {"member": "(110)", "note": "As the cell repeats, its added Y atoms form endless sheets of sites under 4.7 Å apart. By formal charges, its ions' shifts give a polarisation in µC/cm² of 10 in r²SCAN+rVV10, 9.9 in PBEsol and 8.8 in the LDA. Its own record lists a doubt.", "r²SCAN+rVV10": 18.0, "PBEsol": 17.1, "LDA": 20.6}], "agreement": {"margin": 0.4, "all methods": {"on_each_member's_sign": {"agree": 2, "disagree": 0}, "on_each_pair's_order": {"agree": 1, "disagree": 0}}, "PBEsol against r²SCAN+rVV10": {"on_each_member's_sign": {"agree": 2, "disagree": 0}, "on_each_pair's_order": {"agree": 1, "disagree": 0}, "mean_difference": -1.1, "mean_absolute_difference_as_percent_of_the_mean_size": 4.9, "mean_absolute_difference_in_changes_between_members_as_percent_of_their_mean_size": 4.4}, "LDA against r²SCAN+rVV10": {"on_each_member's_sign": {"agree": 2, "disagree": 0}, "on_each_pair's_order": {"agree": 1, "disagree": 0}, "mean_difference": 2.5, "mean_absolute_difference_as_percent_of_the_mean_size": 11.1, "mean_absolute_difference_in_changes_between_members_as_percent_of_their_mean_size": 2.2}}}, {"quantity": "the permittivity between fields of ±1 MV/cm normal to the film", "methods_and_checks": ["DFT in VASP at 0 K, in small ordered cells, from structures that the learned potential PET-MAD proposed. Each functional has its own relaxations. Of the checks against measurements that bear on such cells, r²SCAN+rVV10 passed none and missed 1, as the members' records say. A doped cell is one arrangement in one shape of cell, either of which can decide the sign of a change."], "members": [{"member": "(001)", "note": "As the cell repeats, its added Y atoms form endless sheets of sites under 4.7 Å apart.", "r²SCAN+rVV10": 39.3, "PBEsol": 39.7, "LDA": 35.4}, {"member": "(110)", "note": "As the cell repeats, its added Y atoms form endless sheets of sites under 4.7 Å apart. Its own record lists a doubt.", "r²SCAN+rVV10": 13.9, "PBEsol": 14.3, "LDA": 14.5}], "agreement": {"margin": 1.1, "all methods": {"on_each_member's_sign": {"agree": 2, "disagree": 0}, "on_each_pair's_order": {"agree": 1, "disagree": 0}}, "PBEsol against r²SCAN+rVV10": {"on_each_member's_sign": {"agree": 2, "disagree": 0}, "on_each_pair's_order": {"agree": 1, "disagree": 0}, "mean_difference": 0.4, "mean_absolute_difference_as_percent_of_the_mean_size": 1.5, "mean_absolute_difference_in_changes_between_members_as_percent_of_their_mean_size": 0.0}, "LDA against r²SCAN+rVV10": {"on_each_member's_sign": {"agree": 2, "disagree": 0}, "on_each_pair's_order": {"agree": 1, "disagree": 0}, "mean_difference": -1.65, "mean_absolute_difference_as_percent_of_the_mean_size": 8.5, "mean_absolute_difference_in_changes_between_members_as_percent_of_their_mean_size": 17.7}}}, {"quantity": "the gap, in eV", "methods_and_checks": ["DFT in VASP at 0 K, in small ordered cells, from structures that the learned potential PET-MAD proposed. Each functional has its own relaxations, but for the hybrids and any G₀W₀, which are on the r²SCAN+rVV10 structures. Of the checks against measurements that bear on such cells, HSE06 passed 1 and missed none, as the members' records say. A doped cell is one arrangement in one shape of cell, either of which can decide the sign of a change."], "members": [{"member": "(001)", "note": "As the cell repeats, its added Y atoms form endless sheets of sites under 4.7 Å apart.", "r²SCAN+rVV10": 2.95, "PBEsol": 2.58, "LDA": 2.55, "HSE06": 4.16, "dielectric-dependent hybrid": 4.25}, {"member": "(110)", "note": "As the cell repeats, its added Y atoms form endless sheets of sites under 4.7 Å apart. Its own record lists a doubt.", "r²SCAN+rVV10": 2.79, "PBEsol": 2.42, "LDA": 2.39, "HSE06": 3.99, "dielectric-dependent hybrid": 4.04}], "agreement": {"margin": 0.02, "all methods": {"on_each_member's_sign": {"agree": 2, "disagree": 0}, "on_each_pair's_order": {"agree": 1, "disagree": 0}}, "PBEsol against r²SCAN+rVV10": {"on_each_member's_sign": {"agree": 2, "disagree": 0}, "on_each_pair's_order": {"agree": 1, "disagree": 0}, "mean_difference": -0.37, "mean_absolute_difference_as_percent_of_the_mean_size": 12.9, "mean_absolute_difference_in_changes_between_members_as_percent_of_their_mean_size": 0.0}, "LDA against r²SCAN+rVV10": {"on_each_member's_sign": {"agree": 2, "disagree": 0}, "on_each_pair's_order": {"agree": 1, "disagree": 0}, "mean_difference": -0.4, "mean_absolute_difference_as_percent_of_the_mean_size": 13.9, "mean_absolute_difference_in_changes_between_members_as_percent_of_their_mean_size": 0.0}, "HSE06 against r²SCAN+rVV10": {"on_each_member's_sign": {"agree": 2, "disagree": 0}, "on_each_pair's_order": {"agree": 1, "disagree": 0}, "mean_difference": 1.21, "mean_absolute_difference_as_percent_of_the_mean_size": 42.0, "mean_absolute_difference_in_changes_between_members_as_percent_of_their_mean_size": 6.2}, "dielectric-dependent hybrid against r²SCAN+rVV10": {"on_each_member's_sign": {"agree": 2, "disagree": 0}, "on_each_pair's_order": {"agree": 1, "disagree": 0}, "mean_difference": 1.27, "mean_absolute_difference_as_percent_of_the_mean_size": 44.4, "mean_absolute_difference_in_changes_between_members_as_percent_of_their_mean_size": 31.2}}}]}